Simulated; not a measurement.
{"formula": "C12H14CoN4O6", "space_group": "P-1", "property": "electric field gradients and quadrupole couplings", "method": {"name": "r²SCAN+rVV10", "program": "dft", "known_error": "In our tests on 74 crystals, none a known magnet or with a U, 83 quadrupole couplings lay typically 10% from the measured ones, but small ones can be far off, and in four salts with nearly degenerate d orbitals Fe's Mössbauer splittings were mostly 1.6 to 3 times too large."}, "notes": ["The gradients are for atoms at rest. Vzz is the tensor's principal value of largest size. A coupling is the size of eQVzz/h, for the isotope's tabulated quadrupole moment Q (Stone, IAEA, INDC(NDS)-0833, 2021). A site's number counts its element's sites in the structure's order.", "The gradients are those of the magnetic state, whose order, uneven filling of the orbitals or slight distortion can give a site a gradient or an asymmetry that the structure's symmetry forbids. Where it makes a site's atoms differ, the largest is given. An NQR line leaves out the hyperfine field of that order, which would split it.", "Our tests had no ²H, and no ¹⁴N in a molecule. Where water or a CH₃, NH₃ or NH₄ group turns, a measured coupling is an average, and can be far smaller.", "The remaining notes are on the crystal's structure and ground state.", "Without a U, the gap in r²SCAN+rVV10 of a compound with moments on an open d shell can be several times too narrow.", "r²SCAN+rVV10 can choose the wrong magnetic order, or give one to a crystal that really has none."], "caution": "Some of these results are doubtful; see the notes after them.", "structure": {"cell": {"a": 4.995, "b": 6.274, "c": 12.12, "alpha": 104.42, "beta": 90.32, "gamma": 112.39}, "sites": [["Co", "1a", 0, 0, 0], ["C", "2i", 0.007, 0.1114, 0.7834], ["C", "2i", 0.0474, 0.1109, 0.6702], ["C", "2i", 0.1484, 0.7519, 0.1442], ["C", "2i", 0.2216, 0.8437, 0.7691], ["C", "2i", 0.2596, 0.8428, 0.6548], ["C", "2i", 0.3939, 0.6882, 0.5837], ["O", "2i", 0.1708, 0.7733, 0.0422], ["O", "2i", 0.2485, 0.6339, 0.1874], ["O", "2i", 0.3916, 0.2907, 0.0712], ["N", "2i", 0.0973, 0.9775, 0.8326], ["N", "2i", 0.1728, 0.978, 0.6058], ["H", "2i", 0.03, 0.7835, 0.3699], ["H", "2i", 0.2971, 0.7384, 0.8098], ["H", "2i", 0.2246, 0.5258, 0.5285], ["H", "2i", 0.3659, 0.4415, 0.1072], ["H", "2i", 0.5354, 0.7824, 0.5279], ["H", "2i", 0.4838, 0.3683, 0.3629], ["H", "2i", 0.5587, 0.3134, 0.0267]], "relaxed_in": "r²SCAN+rVV10", "starting_structure": "a measured one from the Crystallography Open Database"}, "values": {"sites": {"Co": {"Vzz_1e21_V_per_m2": -19.6, "asymmetry": 0.26, "Vzz_axis": "towards a neighbouring N", "isotope": "59Co", "quadrupole_coupling_size_MHz": 199, "highest_NQR_line_MHz": 42.4}, "C1": {"Vzz_1e21_V_per_m2": 2.16, "asymmetry": 0.94}, "C2": {"Vzz_1e21_V_per_m2": 3.44, "asymmetry": 0.55}, "C3": {"Vzz_1e21_V_per_m2": 3.44, "asymmetry": 0.33}, "C4": {"Vzz_1e21_V_per_m2": 3.01, "asymmetry": 0.84}, "C5": {"Vzz_1e21_V_per_m2": 3.39, "asymmetry": 0.43}, "C6": {"Vzz_1e21_V_per_m2": 0.79, "asymmetry": 0.87}, "O1": {"Vzz_1e21_V_per_m2": 9.97, "asymmetry": 0.92, "isotope": "17O", "quadrupole_coupling_size_MHz": 6.17, "highest_NQR_line_MHz": 1.65}, "O2": {"Vzz_1e21_V_per_m2": -12.8, "asymmetry": 0.42, "isotope": "17O", "quadrupole_coupling_size_MHz": 7.91, "highest_NQR_line_MHz": 2.3}, "O3": {"Vzz_1e21_V_per_m2": -12.7, "asymmetry": 0.77, "isotope": "17O", "quadrupole_coupling_size_MHz": 7.85, "highest_NQR_line_MHz": 2.16}, "N1": {"Vzz_1e21_V_per_m2": -7.96, "asymmetry": 0.44, "isotope": "14N", "quadrupole_coupling_size_MHz": 3.93, "highest_NQR_line_MHz": 3.39}, "N2": {"Vzz_1e21_V_per_m2": -10.3, "asymmetry": 0.41, "isotope": "14N", "quadrupole_coupling_size_MHz": 5.08, "highest_NQR_line_MHz": 4.34}, "H1": {"Vzz_1e21_V_per_m2": 2.81, "asymmetry": 0.04, "isotope": "2H", "quadrupole_coupling_size_MHz": 0.194, "highest_NQR_line_MHz": 0.147}, "H2": {"Vzz_1e21_V_per_m2": 2.7, "asymmetry": 0.1, "isotope": "2H", "quadrupole_coupling_size_MHz": 0.187, "highest_NQR_line_MHz": 0.145}, "H3": {"Vzz_1e21_V_per_m2": 2.77, "asymmetry": 0.03, "isotope": "2H", "quadrupole_coupling_size_MHz": 0.192, "highest_NQR_line_MHz": 0.145}, "H4": {"Vzz_1e21_V_per_m2": 2.86, "asymmetry": 0.13, "isotope": "2H", "quadrupole_coupling_size_MHz": 0.198, "highest_NQR_line_MHz": 0.154}, "H5": {"Vzz_1e21_V_per_m2": 2.67, "asymmetry": 0.03, "isotope": "2H", "quadrupole_coupling_size_MHz": 0.184, "highest_NQR_line_MHz": 0.14}, "H6": {"Vzz_1e21_V_per_m2": 2.77, "asymmetry": 0.04, "isotope": "2H", "quadrupole_coupling_size_MHz": 0.191, "highest_NQR_line_MHz": 0.145}, "H7": {"Vzz_1e21_V_per_m2": 3.42, "asymmetry": 0.09, "isotope": "2H", "quadrupole_coupling_size_MHz": 0.236, "highest_NQR_line_MHz": 0.183}}}, "ground_state": {"method": "r²SCAN+rVV10", "program": "dft", "energy_above_hull_meV_per_atom": 177, "magnetic_order": "ferromagnetic", "kind_of_order_is_decided_in_this_method": false}, "notes_on_the_results": {"notes": ["By Löwdin's projections, Co's d orbitals hold 7.23 electrons, and dxy + dx²−y² − (dxz + dyz)/2 − dz² is −0.59, with z along the axis of Vzz. These counts move charge from anions to cations, so they compare only between sites with like neighbours, and to about 0.03 electron. A positive imbalance makes Vzz more positive, but uneven p orbitals, which aren't counted, often outweigh it.", "Where the asymmetry is near 1, Vzz's sign and axis say little.", "The remaining notes are on the crystal's structure and ground state.", "Its volume ends 8% smaller than in the measured structure from which it began. The calculation leaves out thermal and zero-point expansion.", "The magnetic order is undecided, since the lowest states are too close to rank with confidence.", "With one of its ions in another spin state, the crystal lies about as low, and the real one may be in that state."]}, "run_times": {"this_property": ["r²SCAN+rVV10 single point with electric field gradients (37 atoms, 144 k-points, spin-polarised): 1.7 min on 16 vCPUs (AMD EPYC).", "r²SCAN+rVV10 single point (37 atoms, 144 k-points, spin-polarised): 2.3 min on 16 vCPUs (AMD EPYC).", "Together these used 65 vCPU-minutes."]}}